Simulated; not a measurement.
{"property": "energy of a planar fault in a random alloy", "host": "GaN", "host_structure": "wurtzite", "alloy": "Ga(1−x)In(x)N at x = 0.083", "fault": "I2 stacking fault on (0 0 0 1)", "series": ["The I2 stacking fault on (0 0 0 1) in wurtzite Ga(1−x)In(x)N", "The I2 stacking fault on (0 0 0 1) in wurtzite GaN with a guest on a twelfth of the sites of Ga"], "definition": "The energy is the excess over the same cell before it slips, for each unit of area. It's the mean over six planes, each slipped in turn in its three directions, with no atoms changing places, and so with no segregation. The alloy is taken as random, in the host's structure, and needn't be stable so.", "method": "r²SCAN, with plane waves and PAW, in a leaning periodic cell of 144 atoms with no vacuum, and one fault in its 16 Å. The cell is a special quasirandom one of our own making, with as many guests in each plane, annealed so that their pairs, and the changes in those on slipping, are near a random alloy's. Its volume and c/a and atoms were relaxed. After each slip the atoms and the cell's height relaxed again. The plane waves faded out smoothly about a cutoff of 510 eV, with Gaussian smearing of 0.02 eV, and energies are taken to zero width. It was relaxed on 2×2×1 k-points, and its energy is on 3×3×2. The DFT code's search for lower electronic states ran on each final structure, and included magnetic ones. HSE06 and PBEsol repeated every slip as single points on r²SCAN's structures, at 480 and 480 eV. The structures were scaled by 1.000 for PBEsol, which brings the pure host to that functional's own volume. HSE06 took the coarser mesh, and its energies add r²SCAN's change from that to the finer one. There is no spin–orbit coupling, and no vibration or temperature. r²SCAN took 3 such cells, from different seeds, and the energy is their mean. The other methods took the first alone, and add r²SCAN's change from that to the mean. The details below are the first's.", "known_errors": "The changes from the pure host missed their check against six measured alloys, of Cu, Ag, Ni and Ge. All fell, as measured, but five fell too far, and the median error was 91% (19 mJ/m²). In Cu that can take the energy below zero, where the measured ones stay positive. The one semiconductor was GeSi, whose measured change is within its own error. Real alloys needn't be random. Denser k-meshes moved three metallic alloys' energies by about 2 mJ/m² or less, which is up to a third of a small one. Six pure metals in this short cell were within 3 mJ/m² of their own records, which is 16% for Ag. Dilute cells from different seeds can be alike, and then understate the error.", "fault_energy_mJ_per_m2": {"r2SCAN": 53.0, "HSE06": 70.1, "PBEsol": 43.0}, "agreement": "The methods agree on the sign. They span 27.1, or 49% of their mean size.", "by_cell_r2SCAN_mJ_per_m2": [55.4, 51.7, 51.9], "by_slip_mJ_per_m2": {"r2SCAN": [49.4, 48.6, 49.2, 61.5, 65.6, 49.3, 56.6, 62.2, 58.5, 53.7, 53.6, 74.0, 50.7, 54.0, 54.5, 50.2, 54.9, 50.7], "HSE06": [66.8, 65.9, 66.6, 78.4, 82.7, 66.7, 73.6, 78.8, 75.4, 70.9, 70.8, 90.5, 67.9, 71.1, 71.6, 67.6, 72.0, 67.9], "PBEsol": [39.9, 38.9, 39.6, 51.1, 54.9, 40.0, 46.5, 51.2, 48.2, 43.8, 43.6, 62.4, 41.0, 43.9, 44.2, 40.6, 45.0, 41.1]}, "standard_deviation_of_single_slips_r2SCAN_mJ_per_m2": 6.8, "at_the_fault_r2SCAN": {"on_the_coarser_mesh_mJ_per_m2": 62.2, "expansion_along_the_normal_ang": 0.012, "bonds_across_a_plane": {"Ga–N": {"count": 33.0, "mean_ang": 1.952}, "In–N": {"count": 3.0, "mean_ang": 2.119}}}, "before_the_slip_r2SCAN": {"a_ang": 3.214, "c_ang": 5.227, "a_over_the_host's": 1.0094, "bonds_in_the_cell": {"Ga–N": {"count": 264.0, "mean_ang": 1.953}, "In–N": {"count": 24.0, "mean_ang": 2.118}}, "mean_bader_charges_e": {"Ga": 1.66, "In": 1.58, "N": -1.66}, "cell_ang": [[9.641, -5.566, 0.0], [0.0, 11.133, 0.0], [0.0, 0.0, 15.682]], "atoms_ang": ["Ga 1.618 0.951 0.321", "Ga 3.217 3.717 0.315", "Ga 4.801 0.909 0.312", "Ga 6.394 3.754 0.293", "Ga 8.038 0.860 0.319", "In -0.003 9.304 0.346", "Ga 1.639 6.447 0.360", "Ga 3.239 -1.859 0.307", "Ga 4.819 6.507 0.329", "Ga 6.431 -1.862 0.313", "Ga 8.007 -4.598 0.315", "Ga 0.000 3.702 0.327", "N 1.567 0.908 2.285", "N 3.219 3.721 2.280", "N 4.691 0.848 2.264", "N 6.429 3.876 2.235", "N 8.165 0.833 2.254", "N -0.010 9.275 2.473", "N 1.640 6.472 2.313", "N 3.179 -1.883 2.276", "N 4.817 6.522 2.292", "N 6.439 -1.862 2.274", "N 8.033 -4.613 2.277", "N 0.019 3.692 2.292", "Ga 3.153 1.866 2.895", "Ga 4.805 4.676 2.931", "In 6.446 1.869 2.902", "Ga 8.027 4.696 2.970", "Ga 0.040 7.384 2.962", "Ga 1.619 -0.925 2.984", "Ga 3.214 7.414 2.937", "Ga 4.800 -0.992 2.891", "Ga 6.428 -3.709 2.931", "Ga 8.056 -0.967 2.940", "Ga -0.013 1.854 2.926", "Ga 1.612 4.628 2.945", "N 3.090 1.940 4.837", "N 4.821 4.633 4.902", "N 6.561 1.930 5.012", "N 8.033 4.673 4.921", "N 0.023 7.402 4.918", "N 1.624 -0.922 4.958", "N 3.212 7.384 4.895", "N 4.833 -1.084 4.829", "N 6.436 -3.735 4.896", "N 8.027 -0.926 4.905", "N -0.039 1.869 4.885", "N 1.589 4.651 4.913", "Ga 1.562 0.971 5.518", "Ga 3.194 3.743 5.549", "In 4.797 0.905 5.554", "Ga 6.447 3.756 5.584", "Ga 8.084 0.917 5.594", "Ga -0.024 9.261 5.519", "Ga 1.613 6.494 5.556", "Ga 3.234 -1.913 5.529", "Ga 4.828 6.489 5.536", "Ga 6.444 -1.894 5.539", "Ga 8.033 -4.629 5.561", "Ga -0.011 3.713 5.537", "N 1.598 1.082 7.457", "N 3.221 3.738 7.533", "N 4.817 0.910 7.672", "N 6.414 3.712 7.535", "N 8.027 0.906 7.556", "N -0.129 9.203 7.471", "N 1.609 6.516 7.520", "N 3.354 -1.931 7.470", "N 4.849 6.487 7.495", "N 6.450 -1.865 7.506", "N 8.044 -4.635 7.525", "N -0.019 3.732 7.495", "Ga 3.210 1.877 8.173", "Ga 4.842 4.659 8.146", "Ga 6.432 1.864 8.186", "Ga 8.006 4.641 8.164", "Ga -0.021 7.403 8.182", "In 1.614 -0.925 8.141", "Ga 3.251 7.392 8.150", "Ga 4.865 -0.962 8.201", "Ga 6.437 -3.710 8.155", "Ga 8.029 -0.938 8.164", "Ga -0.012 1.900 8.158", "Ga 1.579 4.656 8.121", "N 3.200 1.718 10.106", "N 4.947 4.718 10.087", "N 6.412 1.869 10.145", "N 8.051 4.658 10.128", "N -0.021 7.442 10.168", "N 1.615 -0.944 10.269", "N 3.233 7.417 10.114", "N 4.829 -0.964 10.158", "N 6.447 -3.692 10.117", "N 8.005 -0.935 10.124", "N 0.007 1.868 10.127", "N 1.474 4.704 10.058", "Ga 1.590 0.920 10.808", "In 3.210 3.725 10.779", "Ga 4.822 0.891 10.775", "Ga 6.460 3.721 10.776", "Ga 7.995 0.911 10.753", "Ga -0.013 9.304 10.794", "Ga 1.615 6.508 10.733", "Ga 3.231 -1.879 10.807", "Ga 4.858 6.524 10.772", "Ga 6.429 -1.866 10.787", "Ga 8.040 -4.620 10.761", "Ga -0.037 3.725 10.771", "N 1.610 0.975 12.759", "N 3.234 3.696 12.896", "N 4.791 0.915 12.753", "N 6.423 3.707 12.744", "N 7.888 0.843 12.696", "N -0.009 9.430 12.742", "N 1.754 6.404 12.675", "N 3.224 -1.876 12.761", "N 4.852 6.488 12.738", "N 6.409 -1.877 12.744", "N 8.030 -4.592 12.723", "N 0.002 3.724 12.741", "Ga 3.216 1.845 13.431", "Ga 4.834 4.652 13.414", "Ga 6.385 1.848 13.395", "Ga 7.998 4.702 13.360", "In 0.005 7.395 13.340", "Ga 1.644 -0.878 13.361", "Ga 3.256 7.402 13.391", "Ga 4.824 -0.938 13.391", "Ga 6.428 -3.707 13.390", "Ga 8.006 -0.967 13.380", "Ga -0.003 1.870 13.390", "Ga 1.618 4.615 13.422", "N 3.222 1.867 15.385", "N 4.796 4.665 15.365", "N 6.430 1.857 15.389", "N 7.914 4.731 15.296", "N 0.017 7.279 15.445", "N 1.735 -0.852 15.305", "N 3.209 7.415 15.358", "N 4.843 -0.935 15.354", "N 6.406 -3.695 15.353", "N 8.031 -0.970 15.340", "N -0.004 1.854 15.357", "N 1.603 4.617 15.378"]}, "run_times": ["r²SCAN relaxation of the perfect crystal, in the DFT code (4 atoms): 12 s on 8 vCPUs (AMD EPYC).", "r²SCAN relaxation and single point of the perfect alloy, in the DFT code, 3 runs (144 atoms): 331 to 524 s each on 16 vCPUs (AMD EPYC).", "r²SCAN relaxation and single point of the alloy, slipped on one plane, in the DFT code, 54 runs (144 atoms): 304 to 605 s each on 16 vCPUs (AMD EPYC).", "HSE06 single points on r²SCAN's structures, in the DFT code (144 atoms): 184 s on one H200.", "PBEsol search for the perfect crystal's volume, in the DFT code (4 atoms): 4 s on 8 vCPUs (AMD EPYC).", "PBEsol single points on r²SCAN's structures, in the DFT code, 19 runs (144 atoms): 148 to 246 s each on 16 vCPUs (AMD EPYC)."]}